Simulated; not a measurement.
{"formula": "Zr3Rh7Si4", "space_group": "C2/m", "property": "optical response and colour of a metal", "method": {"name": "r²SCAN", "program": "dft", "known_error": "In our tests on 21 metals, its reflectance near 633 nm missed the measured one by 4 percentage points in the median, but by 19 to 28 in copper, TiN and AuAl₂, and in an earlier test by 38 in VN."}, "notes": ["The spectrum is that of independent particles, without local fields or spin–orbit coupling. The free electrons' damping isn't calculated, but taken as 0.1 eV. The transitions between bands are smeared by 0.1 eV, and their lifetimes, which would smooth peaks and dips, are left out.", "A reflectance is a flat surface's at normal incidence, and the colour is that of its mirror reflection in daylight. They and ε are means over polarisations. The film is free-standing and has that mean ε, and the sunlight is AM1.5G. The sphere is far smaller than the wavelength, and a value for a range is a mean over photon energy.", "The lowest plasmon is taken as the first energy at which ε₁ rises through zero with an ε₂ under 2, or under 5 if that zero is sharp. The strongest peak of energy loss can lie far higher. Over 8 eV ε₁ often grazes zero, so the plasmon can be many eV wide, and another zero could have counted. Its energy hasn't been tested against measurement."], "values": {"unscreened_plasma_energy_of_free_electrons_eV": 2.63, "least_unscreened_plasma_energy_over_polarisations_eV": 2.25, "polarisation_of_plasmon_and_onset": "in the direction in which the crystal conducts best", "lowest_plasmon_eV": 21.46, "interband_onset_eV": null, "reflectance_percent": {"450 nm": 52, "550 nm": 53, "633 nm": 55, "650 nm": 55}, "permittivity_at_633_nm": {"ε1": 3.9, "ε2": 25}, "interband_ε2": {"0.5 eV": 69, "0.75 eV": 39, "1 eV": 34, "1.25 eV": 30, "1.5 eV": 30, "2 eV": 24, "3 eV": 18, "5 eV": 8.7}, "colour_CIELAB": {"L*": 78, "a*": 0, "b*": 1, "C*": 1}, "sunlight_absorbed_by_an_opaque_piece_percent": 43, "daylight_through_a_10_nm_film_percent": 19, "width_of_hyperbolic_range_eV": 0.0, "absorption_of_a_small_sphere_in_water_um2_per_um3": {"400 to 700 nm": 12, "700 to 1350 nm": 4.2}, "mean_interband_ε2_from_800_to_2500_nm": 37}, "structure": {"cell": {"a": 14.673, "b": 3.893, "c": 8.95, "beta": 124.12}, "sites": [["Zr", "2a", 0, 0, 0], ["Zr", "4i", 0.3288, 0, 0.335], ["Rh", "2c", 0, 0, 0.5], ["Rh", "4i", 0.1652, 0, 0.4273], ["Rh", "4i", 0.3045, 0, 0.9583], ["Rh", "4i", 0.4937, 0, 0.7211], ["Si", "4i", 0.1118, 0, 0.8352], ["Si", "4i", 0.3345, 0, 0.7282]], "relaxed_in": "r²SCAN", "starting_structure": "a calculated one from the Alexandria database"}, "ground_state": {"method": "r²SCAN", "program": "dft", "energy_above_hull_meV_per_atom": 0, "magnetic_order": "none"}, "notes_on_the_results": {"notes": ["The free electrons' plasma energy is 2.63 eV (3.0 at 25° from c, 2.6 along b and 2.2 at 59° from a). The plasmon is given for light polarised in the direction in which the crystal conducts best. That polarisation's ε₁ first rises through zero at 0.88 eV, but with an ε₂ of 38 that is too damped to count as a plasmon. The lowest zero that is sharp, or has little loss, is the plasmon at 21.46 eV.", "For light polarised in the direction in which the crystal conducts best, the ε₂ of the transitions between bands is already over 1 at 0.3 eV, the lowest energy that is looked at, so no onset is given. A clear window, in which it stays under 1 just above the plasmon, is looked for only where the plasmon lies under 5 eV.", "At 633 nm, depending on the polarisation, the reflectance runs from 51 to 57%, a contrast of 5 points by the unrounded values.", "The absorption of a small sphere of it in water has no strong, clear peak between 0.5 and 5 eV, but rises to 56 μm² per μm³ by 5 eV. The sphere's plasmon needs ε₁ near −3.5 and a small ε₂.", "From 5.43 eV to 6.54 eV, ε₁ is negative for one polarisation and positive for another, and that is the widest of several such stretches. But to count as hyperbolic it has to be larger in size than ε₂ in both, and no such range is 0.05 eV wide. Within that stretch it comes nearest at 5.92 eV, where ε is −1.8 + 6.5i along c and 0.57 + 6.7i along b."]}, "run_times": {"this_property": ["r²SCAN single point with independent-particle optics (14 atoms, 288 k-points, 202 bands, k·p interpolation between the k-points): 63 s on 16 vCPUs (AMD EPYC)."]}}